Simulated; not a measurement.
{"formula": "SrAu3In3", "space_group": "Pmmn", "property": "surface energy and work function", "of": {"face": "(0 1 0)", "terminations": ["SrAuIn, with In at 1.54 Å beneath it as cut", "In, with Au at 0.25 Å beneath it as cut"]}, "method": {"name": "r²SCAN on a slab", "program": "dft", "known_error": "In our r²SCAN tests, work functions were 0.2 eV too low on average and up to 0.7 (37 faces of 16 crystals), and five elements' mean surface energies within 21% of measurement; compounds' are untested."}, "notes": ["The surface stress is rough: in our test on one face of a metal, it went from 0.8 to 1.9 N/m with the mesh and the thickness.", "The cut breaks 14.3 Au–In (2.80 to 2.93 Å), 7.2 Sr–Au (3.36 to 3.42 Å), 7.2 Sr–In (3.60 to 3.87 Å) and 2.4 In–In (3.09 Å) bonds per nm², for the two new faces together.", "The slab's two sides differ, so its energy and stress are their means, and any pair of numbers is in the order of the terminations.", "The slab is bare and stoichiometric. A learned potential (PET-OMat) chose its cut and starting positions, from which r²SCAN relaxed it, with its middle held. A reconstruction may have been missed, and no other thickness was tried.", "The values leave out spin–orbit coupling."], "structure": {"origin_choice": 2, "cell": {"a": 4.571, "b": 7.834, "c": 9.17}, "sites": [["Sr", "2a", 0.25, 0.25, 0.2276], ["Au", "2b", 0.25, 0.75, 0.4515], ["Au", "4e", 0.25, 0.0207, 0.9101], ["In", "2b", 0.25, 0.75, 0.131], ["In", "4e", 0.25, 0.0528, 0.6146]], "relaxed_in": "r²SCAN", "starting_structure": "a calculated one from the Materials Project", "slab": {"atoms": 28, "thickness_A": 15.7, "surface_cell": {"a": 4.57, "b": 9.17, "gamma": 90.0}}}, "values": {"mean_surface_energy_J_per_m2": 0.85, "work_function_eV": [3.39, 4.33], "mean_tensile_surface_stress_averaged_over_directions_N_per_m": 0.5, "outer_atoms_move_out_from_slab_middle_A": [{"Sr": -0.29, "Au": -0.06, "In": -0.11}, {"In": 0.06}]}, "ground_state": {"method": "r²SCAN", "program": "dft", "energy_above_hull_meV_per_atom": 0, "magnetic_order": "none"}, "notes_on_the_results": {"notes": ["Another cut of this face gives 0.85 J/m²."]}, "run_times": {"this_property": ["The learned potential PET-OMat, first guess at the structure, which DFT may not use (14 atoms): 13 s on 4 vCPUs (AMD EPYC).", "The learned potential PET-OMat, screening and relaxations of candidate slabs, 3 runs (at most 112 atoms): from 58 s (1 face) to 8.4 min (14 faces) on 16 vCPUs (AMD EPYC), summing to 10 min.", "r²SCAN relaxation in a fixed cell (56 atoms, 12 k-points, cell with vacuum, 6 steps): 7 s on one H100 GPU.", "r²SCAN relaxation in a fixed cell (28 atoms, 40 k-points, cell with vacuum, 4 steps): 4.4 min on 4 vCPUs (Intel Xeon Platinum 8488C).", "r²SCAN relaxation in a fixed cell, 3 runs (cell with vacuum): from 35 s (28 atoms, 40 k-points, 5 steps) to 3.2 min (56 atoms, 16 k-points, 6 steps) on 16 vCPUs (Intel Xeon), summing to 5.3 min.", "r²SCAN single point, 6 runs: from 32 s (14 atoms, 648 k-points) to 4.9 min (56 atoms, 36 k-points, cell with vacuum) on 16 vCPUs (Intel Xeon), summing to 11 min.", "r²SCAN single point, 3 runs: from 59 s (14 atoms, 672 k-points) to 6.8 min (28 atoms, 84 k-points, cell with vacuum) on 4 vCPUs, summing to 14 min.", "Together these used 8.5 vCPU-hours and 7 s of an H100.", "These runs were for 5 cuts of its faces together."]}}